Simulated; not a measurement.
{"material": "amorphous Al₁O₁.₂₉N₀.₁₄ on InP", "family": "amorphous insulators on silicon, germanium and other cubic channels", "design": {"channel": "InP", "host": "Al", "guest": null, "share": 0.1, "nitrogen": 0.1}, "what": "one periodic stack of amorphous Al₁O₁.₂₉N₀.₁₄ and InP(001), with two interfaces", "formula": "Al72In48N12O102P40", "method": "A stack is periodic, with two abrupt interfaces on InP(001), and has no native oxide, interlayer, hydrogen or fixed charge. Both of the channel's faces end in In. The insulator has just enough extra anions to take the electrons of the faces' cut bonds. The insulator was melted and quenched between the faces by the learned potential PET-MAD, with every mass set to 25 u, under restraints that keep the channel whole, its back bonds free of anions, the anions apart and the film unpolarised. Then r²SCAN relaxed it for up to about eight steps at one k-point, with the channel's inner planes held, and lined up the two sides by the potentials at their atoms. The insulator's edges are medians over 6 cells of the glass alone, which PET-MAD quenched and r²SCAN relaxed. They are from PBE0 with 1/ε∞ of exact exchange, in one snapshot of PET-MAD's zero-point and 300 K vibrations. The channel's edges are HSE06's at r²SCAN's lattice, with the valence edge raised as spin–orbit coupling raises r²SCAN's. The code is our DFT code, but for the channel's lattice and spin–orbit shift and the glass's ε∞, which are VASP's.", "check_against_measurements": {"summary": "This method failed its check, against internal photoemission from one group on 12 channels and photoemission from seven groups on silicon. Between channels, a change in the insulator's conduction edge over the channel's valence edge was 0.68 eV off (root mean square), where 0.5 was allowed and predicting no change gives 0.70. A change of insulator was 0.69 eV off for electrons, against 0.64, and 0.87 for holes, against 0.92. Without silica, both were about twice as far off as predicting no change. Against internal photoemission, the conduction edges of insulators other than silica lay 0.5 eV too low on silicon, on average, and 0.5 eV too high on germanium. Barriers for holes were 0.7 eV too high on average, and Al₂O₃'s and HfO₂'s on silicon 0.9 to 2.3 eV too high. Nine of the alloy channels weren't compared, SiGe among them. The channel's gap, which the barrier for electrons subtracts, is unchecked, as are the density, the permittivity and the bonds.", "properties": {}}, "caveats": ["The potential feels no long-range field, and it sets where the ions near the interface end up, and so the interface's dipole. Melting eight pairs again in r²SCAN moved their mean barriers by up to 0.7 eV, and the standard errors leave that out.", "A stack has a gap if r²SCAN gives it over 0.3 eV at its one k-point. The others are averaged in, and the mean is unsound if they are the majority.", "By our own rule, a cell is partly crystallised if its cations' strongest Bragg peak is over half a perfect crystal's. Glassy ones have 0.15 to 0.4 of it, and some lie between.", "The hybrid's gaps of these glasses can miss those of real films by about 2 eV either way. Silica's is 9.9 eV against a measured 8.9 (Afanas'ev and Stesmans, 2000)."], "against_photoemission": "This very pair wasn't compared. In the check's Al₂O₃ on InP, the insulator's conduction edge over the channel's valence edge is within 0.1 eV of one group's measured value, and the barrier for holes is 1.08 eV above what follows from that group's gap of the insulator. Nitrogen moves the valence edge, and this design may miss by another amount.", "this_stack": {"electron_barrier_ev": 2.317, "hole_barrier_ev": 2.832, "r2scan_gap_at_one_k_point_ev": 1.066}, "mean_of_all_stacks": {"electron_barrier_ev": 2.608, "hole_barrier_ev": 2.542, "percent_with_a_gap": 90.0}, "partly_crystallised": false, "strongest_bragg_peak_of_the_cations": 0.223, "mean_atom_of_the_channel_faces": {"bonds_to_insulator_anions": 2.0, "bonds_to_insulator_cations": 0.312, "bonds_along_the_face": 0.0, "share_with_under_four_bonds": 0.062}, "largest_force_left_ev_angstrom": 0.025, "quench_ps": 13.8, "structure_from_learned_potential": {"lattice_angstrom": [[11.81, 0.0, 0.0], [0.0, 11.81, 0.0], [0.0, 0.0, 32.987]], "sites_fractional": [["In", 0.9755, 0.0046, 0.453], ["In", 0.2923, 0.2674, 0.4553], ["In", 0.9816, 0.4648, 0.4416], ["In", 0.291, 0.7215, 0.4591], ["In", 0.4869, 0.9719, 0.4417], ["In", 0.7712, 0.2709, 0.4466], ["In", 0.5053, 0.5021, 0.4344], ["In", 0.741, 0.7471, 0.4499], ["P", 0.1422, 0.368, 0.4056], ["P", 0.3803, 0.125, 0.4045], ["P", 0.1284, 0.8689, 0.4167], ["P", 0.3716, 0.6283, 0.3967], ["P", 0.6346, 0.369, 0.3996], ["P", 0.8785, 0.1292, 0.4002], ["P", 0.6308, 0.8675, 0.3989], ["P", 0.8787, 0.6257, 0.4064], ["In", 0.0071, 0.2516, 0.3582], ["In", 0.2429, 0.9952, 0.3629], ["In", 0.0075, 0.7564, 0.3624], ["In", 0.2461, 0.4977, 0.357], ["In", 0.5009, 0.2459, 0.3573], ["In", 0.7536, 0.0028, 0.3575], ["In", 0.5009, 0.7515, 0.3553], ["In", 0.7547, 0.5047, 0.3575], ["P", 0.125, 0.125, 0.3133], ["P", 0.375, 0.375, 0.3133], ["P", 0.125, 0.625, 0.3133], ["P", 0.375, 0.875, 0.3133], ["P", 0.625, 0.125, 0.3133], ["P", 0.875, 0.375, 0.3133], ["P", 0.625, 0.625, 0.3133], ["P", 0.875, 0.875, 0.3133], ["In", 0.0, 0.0, 0.2685], ["In", 0.25, 0.25, 0.2685], ["In", 0.0, 0.5, 0.2685], ["In", 0.25, 0.75, 0.2685], ["In", 0.5, 0.0, 0.2685], ["In", 0.75, 0.25, 0.2685], ["In", 0.5, 0.5, 0.2685], ["In", 0.75, 0.75, 0.2685], ["P", 0.125, 0.375, 0.2238], ["P", 0.375, 0.125, 0.2238], ["P", 0.125, 0.875, 0.2238], ["P", 0.375, 0.625, 0.2238], ["P", 0.625, 0.375, 0.2238], ["P", 0.875, 0.125, 0.2238], ["P", 0.625, 0.875, 0.2238], ["P", 0.875, 0.625, 0.2238], ["In", 0.0, 0.25, 0.179], ["In", 0.25, 0.0, 0.179], ["In", 0.0, 0.75, 0.179], ["In", 0.25, 0.5, 0.179], ["In", 0.5, 0.25, 0.179], ["In", 0.75, 0.0, 0.179], ["In", 0.5, 0.75, 0.179], ["In", 0.75, 0.5, 0.179], ["P", 0.125, 0.125, 0.1343], ["P", 0.375, 0.375, 0.1343], ["P", 0.125, 0.625, 0.1343], ["P", 0.375, 0.875, 0.1343], ["P", 0.625, 0.125, 0.1343], ["P", 0.875, 0.375, 0.1343], ["P", 0.625, 0.625, 0.1343], ["P", 0.875, 0.875, 0.1343], ["In", 0.9943, 0.0039, 0.0884], ["In", 0.2441, 0.2571, 0.092], ["In", 0.9973, 0.506, 0.0896], ["In", 0.2506, 0.7522, 0.0907], ["In", 0.5044, 0.9964, 0.089], ["In", 0.7518, 0.2467, 0.0918], ["In", 0.5007, 0.5, 0.0904], ["In", 0.7535, 0.7521, 0.0874], ["P", 0.1318, 0.3871, 0.0447], ["P", 0.3788, 0.1382, 0.0529], ["P", 0.1302, 0.881, 0.0455], ["P", 0.3759, 0.6298, 0.047], ["P", 0.6369, 0.3784, 0.0494], ["P", 0.8594, 0.1219, 0.0416], ["P", 0.6366, 0.8865, 0.0404], ["P", 0.8757, 0.6225, 0.0418], ["In", 0.9713, 0.281, 0.0125], ["In", 0.2602, 0.013, 0.0086], ["In", 0.0071, 0.7548, 0.0026], ["In", 0.2783, 0.491, 0.9988], ["In", 0.504, 0.2615, 0.0081], ["In", 0.7063, 0.0456, 0.9862], ["In", 0.5328, 0.724, 0.0075], ["In", 0.7413, 0.4957, 0.9967], ["Al", 0.0675, 0.8577, 0.7282], ["O", 0.8034, 0.6635, 0.6695], ["O", 0.7356, 0.146, 0.4873], ["O", 0.6158, 0.2802, 0.5334], ["N", 0.0045, 0.4466, 0.897], ["O", 0.6662, 0.9493, 0.8581], ["O", 0.5836, 0.3824, 0.9272], ["O", 0.0547, 0.9349, 0.6253], ["Al", 0.9366, 0.3363, 0.9277], ["Al", 0.8617, 0.7768, 0.9195], ["Al", 0.446, 0.9366, 0.6105], ["O", 0.889, 0.3702, 0.7015], ["O", 0.9064, 0.6343, 0.9146], ["O", 0.3835, 0.8063, 0.6999], ["N", 0.0558, 0.2818, 0.8234], ["Al", 0.3135, 0.6704, 0.7821], ["O", 0.2255, 0.4488, 0.6938], ["O", 0.9098, 0.8854, 0.8869], ["O", 0.0858, 0.2859, 0.5439], ["O", 0.7584, 0.4764, 0.863], ["O", 0.6037, 0.4495, 0.8126], ["O", 0.9669, 0.6127, 0.8317], ["Al", 0.7479, 0.1901, 0.767], ["Al", 0.6985, 0.3441, 0.8402], ["O", 0.1487, 0.8157, 0.6869], ["O", 0.678, 0.4734, 0.6762], ["N", 0.5668, 0.1437, 0.9627], ["O", 0.5315, 0.746, 0.5453], ["Al", 0.102, 0.3155, 0.7718], ["O", 0.6931, 0.4354, 0.5933], ["O", 0.0736, 0.2125, 0.7373], ["Al", 0.9645, 0.8529, 0.5974], ["N", 0.2243, 0.0495, 0.6878], ["O", 0.3477, 0.5632, 0.9426], ["O", 0.1684, 0.7945, 0.5733], ["Al", 0.2511, 0.9258, 0.5698], ["O", 0.052, 0.9531, 0.8242], ["O", 0.158, 0.0483, 0.5692], ["O", 0.651, 0.6873, 0.8268], ["Al", 0.139, 0.5415, 0.7227], ["Al", 0.7204, 0.5642, 0.6258], ["O", 0.272, 0.7998, 0.9405], ["Al", 0.3409, 0.1348, 0.6665], ["Al", 0.4153, 0.0859, 0.9429], ["O", 0.8673, 0.522, 0.6177], ["Al", 0.3118, 0.4282, 0.8114], ["O", 0.5448, 0.5822, 0.8934], ["Al", 0.2707, 0.5173, 0.6486], ["N", 0.0761, 0.048, 0.9098], ["Al", 0.1137, 0.402, 0.579], ["Al", 0.0809, 0.0995, 0.705], ["Al", 0.909, 0.9421, 0.8376], ["Al", 0.0422, 0.5757, 0.9252], ["O", 0.0518, 0.4565, 0.756], ["O", 0.3963, 0.4049, 0.4704], ["Al", 0.109, 0.3695, 0.8638], ["O", 0.6017, 0.8978, 0.6034], ["Al", 0.9518, 0.974, 0.9292], ["Al", 0.7154, 0.9852, 0.5927], ["O", 0.9548, 0.7592, 0.5518], ["O", 0.31, 0.3724, 0.546], ["N", 0.3957, 0.9517, 0.5585], ["O", 0.8186, 0.2812, 0.6408], ["O", 0.0189, 0.7182, 0.6224], ["O", 0.4214, 0.399, 0.9826], ["O", 0.5929, 0.6235, 0.4666], ["Al", 0.5305, 0.5162, 0.7693], ["N", 0.4758, 0.0585, 0.6489], ["Al", 0.3702, 0.4799, 0.5167], ["N", 0.5827, 0.6414, 0.7309], ["Al", 0.9215, 0.2252, 0.8347], ["O", 0.3962, 0.8522, 0.4768], ["O", 0.4785, 0.3023, 0.5999], ["O", 0.4789, 0.4089, 0.7339], ["Al", 0.6067, 0.0748, 0.8425], ["O", 0.8649, 0.384, 0.972], ["O", 0.6671, 0.1293, 0.5968], ["O", 0.1241, 0.6131, 0.9683], ["O", 0.4161, 0.9752, 0.9016], ["O", 0.3958, 0.5441, 0.7943], ["Al", 0.8848, 0.7331, 0.7792], ["O", 0.9846, 0.9734, 0.7135], ["O", 0.1979, 0.9011, 0.7547], ["Al", 0.894, 0.5378, 0.8699], ["O", 0.8407, 0.6014, 0.7521], ["O", 0.5884, 0.9481, 0.4953], ["O", 0.7214, 0.7552, 0.9013], ["O", 0.4412, 0.7845, 0.6212], ["O", 0.6392, 0.1172, 0.7932], ["Al", 0.5758, 0.3857, 0.5648], ["O", 0.2738, 0.1817, 0.62], ["Al", 0.2414, 0.6629, 0.9325], ["Al", 0.7205, 0.1826, 0.544], ["O", 0.142, 0.6423, 0.8927], ["Al", 0.7906, 0.1349, 0.8898], ["Al", 0.9512, 0.262, 0.518], ["O", 0.8012, 0.2812, 0.8075], ["O", 0.2439, 0.904, 0.8445], ["O", 0.5199, 0.1227, 0.7278], ["Al", 0.1442, 0.0138, 0.8623], ["Al", 0.3293, 0.3034, 0.5923], ["Al", 0.5765, 0.7458, 0.5996], ["Al", 0.5674, 0.2428, 0.9166], ["Al", 0.745, 0.6819, 0.7179], ["O", 0.7639, 0.0273, 0.5451], ["O", 0.2671, 0.9207, 0.6253], ["O", 0.6843, 0.2877, 0.7335], ["O", 0.3801, 0.3349, 0.8413], ["Al", 0.5554, 0.1863, 0.6243], ["O", 0.7113, 0.6726, 0.5849], ["O", 0.5515, 0.9191, 0.7369], ["Al", 0.0753, 0.678, 0.567], ["O", 0.2385, 0.6637, 0.6407], ["Al", 0.4926, 0.78, 0.7389], ["Al", 0.2636, 0.9045, 0.7044], ["N", 0.9166, 0.8527, 0.9636], ["O", 0.0039, 0.3623, 0.6139], ["Al", 0.9356, 0.6177, 0.6501], ["N", 0.9015, 0.3547, 0.478], ["Al", 0.145, 0.1724, 0.9307], ["O", 0.3036, 0.6082, 0.5051], ["Al", 0.7372, 0.3346, 0.6826], ["Al", 0.4935, 0.4919, 0.943], ["Al", 0.7042, 0.8096, 0.8487], ["O", 0.518, 0.5084, 0.5383], ["Al", 0.116, 0.6119, 0.8406], ["O", 0.828, 0.9105, 0.4709], ["N", 0.6547, 0.2025, 0.8721], ["O", 0.042, 0.1572, 0.6564], ["O", 0.6053, 0.2603, 0.6666], ["Al", 0.3982, 0.8668, 0.9383], ["O", 0.3824, 0.2594, 0.6941], ["O", 0.2668, 0.1286, 0.9589], ["Al", 0.5317, 0.0363, 0.77], ["O", 0.8462, 0.2689, 0.5568], ["O", 0.7399, 0.7083, 0.5114], ["Al", 0.154, 0.8508, 0.8031], ["Al", 0.8053, 0.7526, 0.5558], ["O", 0.4258, 0.2002, 0.9069], ["O", 0.8219, 0.0626, 0.935], ["O", 0.0227, 0.7819, 0.7705], ["Al", 0.1384, 0.1461, 0.5288], ["Al", 0.5357, 0.2682, 0.7134], ["Al", 0.5547, 0.5568, 0.6821], ["O", 0.8291, 0.0765, 0.7546], ["Al", 0.9622, 0.2846, 0.6569], ["O", 0.8755, 0.2597, 0.8876], ["O", 0.8676, 0.0843, 0.8459], ["Al", 0.374, 0.7097, 0.658], ["O", 0.0045, 0.1209, 0.5032], ["Al", 0.1534, 0.0614, 0.6272], ["Al", 0.5765, 0.0168, 0.6911], ["O", 0.7198, 0.9911, 0.6843], ["O", 0.1953, 0.2864, 0.8976], ["O", 0.4073, 0.5607, 0.6685], ["O", 0.1883, 0.4789, 0.8374], ["O", 0.0359, 0.2508, 0.9546], ["O", 0.2498, 0.1524, 0.4965], ["N", 0.6095, 0.5921, 0.9713], ["Al", 0.3283, 0.3722, 0.7216], ["Al", 0.7291, 0.9991, 0.4949], ["O", 0.5903, 0.6394, 0.6398], ["O", 0.0873, 0.5375, 0.5617], ["O", 0.8203, 0.8721, 0.5941], ["O", 0.0144, 0.5748, 0.6934], ["O", 0.4148, 0.7733, 0.7824], ["O", 0.2658, 0.108, 0.8556], ["O", 0.8071, 0.8125, 0.7373], ["Al", 0.1573, 0.8053, 0.6327], ["Al", 0.6077, 0.684, 0.9252], ["Al", 0.8275, 0.965, 0.7204], ["Al", 0.6288, 0.5595, 0.8501], ["Al", 0.3607, 0.9898, 0.8522], ["Al", 0.8409, 0.3746, 0.5981], ["O", 0.4059, 0.9649, 0.9784], ["O", 0.5169, 0.7849, 0.9454], ["O", 0.2369, 0.4123, 0.6144], ["O", 0.2549, 0.3571, 0.7681], ["O", 0.1991, 0.7079, 0.8147], ["Al", 0.3206, 0.239, 0.8726], ["O", 0.831, 0.8254, 0.8181], ["Al", 0.9266, 0.4918, 0.7287], ["O", 0.2365, 0.6327, 0.7404], ["Al", 0.4762, 0.8737, 0.5226], ["Al", 0.5999, 0.6344, 0.5195], ["O", 0.4704, 0.0258, 0.8195]]}, "structure_after_r2scan": {"lattice_angstrom": [[11.81, 0.0, 0.0], [0.0, 11.81, 0.0], [0.0, 0.0, 32.987]], "sites_fractional": [["In", 0.9631, 0.0044, 0.452], ["In", 0.2864, 0.2653, 0.4605], ["In", 0.9717, 0.4559, 0.4426], ["In", 0.2769, 0.7218, 0.4565], ["In", 0.4839, 0.9714, 0.4402], ["In", 0.7538, 0.2627, 0.4496], ["In", 0.5054, 0.502, 0.4338], ["In", 0.7348, 0.7444, 0.4488], ["P", 0.138, 0.3656, 0.4072], ["P", 0.375, 0.1272, 0.4061], ["P", 0.1213, 0.8686, 0.4165], ["P", 0.3704, 0.6273, 0.3961], ["P", 0.6307, 0.3655, 0.3991], ["P", 0.871, 0.132, 0.4001], ["P", 0.6276, 0.8668, 0.398], ["P", 0.8756, 0.623, 0.4071], ["In", 0.0056, 0.251, 0.3591], ["In", 0.242, 0.9952, 0.3639], ["In", 0.0044, 0.7535, 0.3626], ["In", 0.2433, 0.4943, 0.358], ["In", 0.4964, 0.243, 0.3576], ["In", 0.7521, 0.0017, 0.3575], ["In", 0.4987, 0.7499, 0.3551], ["In", 0.7531, 0.5022, 0.3582], ["P", 0.125, 0.125, 0.3133], ["P", 0.375, 0.375, 0.3133], ["P", 0.125, 0.625, 0.3133], ["P", 0.375, 0.875, 0.3133], ["P", 0.625, 0.125, 0.3133], ["P", 0.875, 0.375, 0.3133], ["P", 0.625, 0.625, 0.3133], ["P", 0.875, 0.875, 0.3133], ["In", 0.0, 0.0, 0.2685], ["In", 0.25, 0.25, 0.2685], ["In", 0.0, 0.5, 0.2685], ["In", 0.25, 0.75, 0.2685], ["In", 0.5, 0.0, 0.2685], ["In", 0.75, 0.25, 0.2685], ["In", 0.5, 0.5, 0.2685], ["In", 0.75, 0.75, 0.2685], ["P", 0.125, 0.375, 0.2238], ["P", 0.375, 0.125, 0.2238], ["P", 0.125, 0.875, 0.2238], ["P", 0.375, 0.625, 0.2238], ["P", 0.625, 0.375, 0.2238], ["P", 0.875, 0.125, 0.2238], ["P", 0.625, 0.875, 0.2238], ["P", 0.875, 0.625, 0.2238], ["In", 0.0, 0.25, 0.179], ["In", 0.25, 0.0, 0.179], ["In", 0.0, 0.75, 0.179], ["In", 0.25, 0.5, 0.179], ["In", 0.5, 0.25, 0.179], ["In", 0.75, 0.0, 0.179], ["In", 0.5, 0.75, 0.179], ["In", 0.75, 0.5, 0.179], ["P", 0.125, 0.125, 0.1343], ["P", 0.375, 0.375, 0.1343], ["P", 0.125, 0.625, 0.1343], ["P", 0.375, 0.875, 0.1343], ["P", 0.625, 0.125, 0.1343], ["P", 0.875, 0.375, 0.1343], ["P", 0.625, 0.625, 0.1343], ["P", 0.875, 0.875, 0.1343], ["In", 0.9924, 0.0041, 0.088], ["In", 0.243, 0.2572, 0.0915], ["In", 0.9969, 0.5055, 0.0889], ["In", 0.2485, 0.7532, 0.0903], ["In", 0.5031, 0.9966, 0.0888], ["In", 0.7512, 0.2468, 0.0908], ["In", 0.4993, 0.5001, 0.09], ["In", 0.7523, 0.7527, 0.0868], ["P", 0.1266, 0.3829, 0.0426], ["P", 0.3747, 0.1355, 0.0512], ["P", 0.1242, 0.8781, 0.0438], ["P", 0.371, 0.6269, 0.0458], ["P", 0.6309, 0.3749, 0.0476], ["P", 0.8521, 0.117, 0.0395], ["P", 0.631, 0.8837, 0.0381], ["P", 0.8705, 0.6194, 0.0404], ["In", 0.9639, 0.2771, 0.0105], ["In", 0.2536, 0.0116, 0.0071], ["In", 0.9994, 0.7526, 0.0002], ["In", 0.2751, 0.4859, 0.9978], ["In", 0.4985, 0.2566, 0.0054], ["In", 0.6934, 0.0414, 0.9833], ["In", 0.5263, 0.7194, 0.0049], ["In", 0.7339, 0.4942, 0.9951], ["Al", 0.0413, 0.8551, 0.7242], ["O", 0.7758, 0.6593, 0.6653], ["O", 0.7329, 0.1325, 0.4903], ["O", 0.6007, 0.2685, 0.5299], ["N", 0.9897, 0.4365, 0.8951], ["O", 0.6491, 0.9445, 0.8563], ["O", 0.5654, 0.3786, 0.9186], ["O", 0.0253, 0.9272, 0.6228], ["Al", 0.9212, 0.3259, 0.9254], ["Al", 0.8497, 0.7677, 0.917], ["Al", 0.4171, 0.9302, 0.6067], ["O", 0.8569, 0.3713, 0.7006], ["O", 0.8926, 0.6243, 0.9134], ["O", 0.3563, 0.8051, 0.696], ["N", 0.0329, 0.2779, 0.8189], ["Al", 0.2906, 0.6628, 0.7776], ["O", 0.1969, 0.442, 0.6878], ["O", 0.8932, 0.877, 0.8835], ["O", 0.0657, 0.2805, 0.5444], ["O", 0.7411, 0.4709, 0.859], ["O", 0.5837, 0.4474, 0.8088], ["O", 0.9525, 0.6008, 0.8314], ["Al", 0.7211, 0.192, 0.7614], ["Al", 0.6778, 0.3399, 0.837], ["O", 0.1225, 0.8114, 0.6833], ["O", 0.6479, 0.4689, 0.6705], ["N", 0.5538, 0.1401, 0.9579], ["O", 0.4979, 0.7383, 0.5417], ["Al", 0.0749, 0.3145, 0.7674], ["O", 0.6684, 0.4218, 0.5902], ["O", 0.042, 0.2173, 0.7303], ["Al", 0.9335, 0.8439, 0.5969], ["N", 0.1947, 0.0474, 0.6829], ["O", 0.3363, 0.5564, 0.9403], ["O", 0.1397, 0.7866, 0.57], ["Al", 0.2232, 0.917, 0.5668], ["O", 0.0343, 0.9459, 0.8205], ["O", 0.1311, 0.0401, 0.5674], ["O", 0.6333, 0.6858, 0.8232], ["Al", 0.1139, 0.5371, 0.718], ["Al", 0.6903, 0.5525, 0.6202], ["O", 0.2608, 0.7923, 0.9375], ["Al", 0.3118, 0.1325, 0.6616], ["Al", 0.4017, 0.0804, 0.9393], ["O", 0.8388, 0.5176, 0.6133], ["Al", 0.2903, 0.4196, 0.8069], ["O", 0.5299, 0.5813, 0.8899], ["Al", 0.2459, 0.5114, 0.6433], ["N", 0.0609, 0.04, 0.9056], ["Al", 0.0812, 0.3983, 0.579], ["Al", 0.0527, 0.0977, 0.7009], ["Al", 0.8926, 0.9363, 0.8352], ["Al", 0.0294, 0.5662, 0.9232], ["O", 0.0266, 0.4557, 0.7523], ["O", 0.3892, 0.4063, 0.4662], ["Al", 0.0906, 0.3603, 0.8603], ["O", 0.5712, 0.8885, 0.5991], ["Al", 0.9374, 0.9668, 0.926], ["Al", 0.691, 0.9761, 0.6002], ["O", 0.9234, 0.7548, 0.5506], ["O", 0.3011, 0.3563, 0.5368], ["N", 0.3665, 0.9439, 0.5548], ["O", 0.7926, 0.2756, 0.6405], ["O", 0.9922, 0.7102, 0.6198], ["O", 0.4164, 0.3938, 0.9794], ["O", 0.6031, 0.6082, 0.4686], ["Al", 0.5069, 0.5105, 0.7654], ["N", 0.4464, 0.0542, 0.6445], ["Al", 0.3572, 0.4777, 0.5128], ["N", 0.5567, 0.6381, 0.726], ["Al", 0.8996, 0.2212, 0.8313], ["O", 0.3886, 0.849, 0.4717], ["O", 0.4547, 0.2962, 0.5953], ["O", 0.4496, 0.4058, 0.7299], ["Al", 0.5894, 0.0671, 0.8384], ["O", 0.8523, 0.3759, 0.9698], ["O", 0.6406, 0.1226, 0.5955], ["O", 0.1113, 0.6071, 0.9659], ["O", 0.4005, 0.9669, 0.8977], ["O", 0.3728, 0.5381, 0.7907], ["Al", 0.8543, 0.7427, 0.7715], ["O", 0.9577, 0.9704, 0.709], ["O", 0.1716, 0.8987, 0.7503], ["Al", 0.878, 0.5281, 0.8686], ["O", 0.8135, 0.6067, 0.7481], ["O", 0.5726, 0.9499, 0.4957], ["O", 0.7099, 0.747, 0.8977], ["O", 0.4094, 0.7773, 0.6181], ["O", 0.6275, 0.1021, 0.7887], ["Al", 0.5537, 0.3751, 0.5599], ["O", 0.2483, 0.1806, 0.6151], ["Al", 0.2281, 0.6552, 0.9307], ["Al", 0.702, 0.1691, 0.5452], ["O", 0.1301, 0.6322, 0.8904], ["Al", 0.7718, 0.1267, 0.886], ["Al", 0.9301, 0.2549, 0.5182], ["O", 0.7791, 0.2759, 0.8031], ["O", 0.2271, 0.8944, 0.8396], ["O", 0.5003, 0.1162, 0.724], ["Al", 0.1291, 0.0041, 0.8586], ["Al", 0.3063, 0.2976, 0.5856], ["Al", 0.5406, 0.7386, 0.595], ["Al", 0.5504, 0.2375, 0.9118], ["Al", 0.7158, 0.6806, 0.7129], ["O", 0.7476, 0.0105, 0.5501], ["O", 0.2385, 0.9129, 0.6223], ["O", 0.6499, 0.2939, 0.7319], ["O", 0.3597, 0.3196, 0.8335], ["Al", 0.5284, 0.183, 0.6212], ["O", 0.6753, 0.6509, 0.5739], ["O", 0.5349, 0.9126, 0.7301], ["Al", 0.044, 0.672, 0.565], ["O", 0.2091, 0.6568, 0.6371], ["Al", 0.4676, 0.7764, 0.7341], ["Al", 0.2364, 0.9029, 0.6999], ["N", 0.9072, 0.8451, 0.96], ["O", 0.9788, 0.3605, 0.6156], ["Al", 0.9064, 0.6105, 0.647], ["N", 0.883, 0.3522, 0.4792], ["Al", 0.1305, 0.1633, 0.9275], ["O", 0.2839, 0.6017, 0.5006], ["Al", 0.7077, 0.3323, 0.6808], ["Al", 0.4826, 0.487, 0.9394], ["Al", 0.6885, 0.8055, 0.8463], ["O", 0.4993, 0.5025, 0.5359], ["Al", 0.0994, 0.6034, 0.8386], ["O", 0.8188, 0.9107, 0.4683], ["N", 0.6371, 0.1962, 0.867], ["O", 0.0118, 0.1502, 0.6521], ["O", 0.5783, 0.2534, 0.6642], ["Al", 0.3864, 0.8605, 0.9356], ["O", 0.355, 0.2531, 0.691], ["O", 0.2535, 0.1221, 0.9554], ["Al", 0.5167, 0.0268, 0.7653], ["O", 0.8266, 0.2596, 0.5574], ["O", 0.7077, 0.7473, 0.5101], ["Al", 0.1337, 0.8438, 0.7989], ["Al", 0.7741, 0.7532, 0.5559], ["O", 0.4098, 0.192, 0.9019], ["O", 0.8056, 0.0541, 0.9309], ["O", 0.9962, 0.7772, 0.7654], ["Al", 0.1171, 0.1408, 0.5281], ["Al", 0.5065, 0.2642, 0.7106], ["Al", 0.5281, 0.555, 0.6772], ["O", 0.7885, 0.0907, 0.7342], ["Al", 0.9348, 0.28, 0.6579], ["O", 0.8572, 0.2519, 0.8846], ["O", 0.8486, 0.0785, 0.841], ["Al", 0.342, 0.7055, 0.6555], ["O", 0.985, 0.1174, 0.5025], ["Al", 0.1229, 0.0533, 0.6242], ["Al", 0.5517, 0.0141, 0.685], ["O", 0.6929, 0.9811, 0.6678], ["O", 0.1789, 0.2753, 0.8928], ["O", 0.3815, 0.5567, 0.6633], ["O", 0.1707, 0.47, 0.8344], ["O", 0.0217, 0.2408, 0.9518], ["O", 0.2245, 0.1404, 0.4938], ["N", 0.6001, 0.5857, 0.9677], ["Al", 0.3005, 0.3689, 0.717], ["Al", 0.7197, 0.9845, 0.4986], ["O", 0.5664, 0.6357, 0.6343], ["O", 0.0558, 0.5312, 0.559], ["O", 0.7882, 0.8516, 0.5989], ["O", 0.9872, 0.5707, 0.69], ["O", 0.3891, 0.7689, 0.7773], ["O", 0.2504, 0.0972, 0.851], ["O", 0.7779, 0.817, 0.7295], ["Al", 0.1291, 0.7982, 0.6293], ["Al", 0.5957, 0.6787, 0.9223], ["Al", 0.7998, 0.965, 0.7083], ["Al", 0.6126, 0.5572, 0.8465], ["Al", 0.3452, 0.979, 0.8481], ["Al", 0.8154, 0.366, 0.5972], ["O", 0.395, 0.961, 0.9747], ["O", 0.5073, 0.7813, 0.9428], ["O", 0.2174, 0.4116, 0.6062], ["O", 0.2272, 0.3545, 0.7632], ["O", 0.1749, 0.6997, 0.8095], ["Al", 0.3039, 0.2287, 0.8677], ["O", 0.8097, 0.8275, 0.813], ["Al", 0.8993, 0.4931, 0.7268], ["O", 0.2177, 0.6231, 0.7349], ["Al", 0.4561, 0.8717, 0.5199], ["Al", 0.5898, 0.6342, 0.5214], ["O", 0.4545, 0.0161, 0.8146]]}, "definitions": "The barrier for holes is the channel's valence edge less the insulator's, and that for electrons is the insulator's conduction edge less the channel's. By our own rule, the glass's valence edge passes over one filled level for every 20 anions, which in oxides usually puts it 0.2 to 0.7 eV under the highest, and with nitrogen can put it further. Its conduction edge passes over up to as many empty levels that are spread over fewer than ten atoms.", "run_times": ["r²SCAN and HSE06 on the channel's crystal in our DFT code (8 atoms): 28 s on 16 vCPUs (AMD EPYC).", "melt, quench and vibrations of the glass with PET-MAD, 6 runs (124 atoms): 1,336 to 3,092 s each on 4 vCPUs (AMD EPYC, Intel Xeon).", "r²SCAN relaxation of the glass in our DFT code, 6 runs (124 atoms): 96 to 401 s each on 16 vCPUs (AMD EPYC, Intel Xeon).", "levels of the glass in our DFT code, once with HSE06 and twice with dielectric-dependent PBE0, 6 runs (124 atoms): 102 to 258 s each on 16 vCPUs (AMD EPYC, Intel Xeon).", "melt and quench of the insulator on the channel with PET-MAD, 10 runs (274 atoms): 661 to 2,540 s each on 16 vCPUs (AMD EPYC, Intel Xeon).", "r²SCAN relaxation of the stack in our DFT code, 10 runs (274 atoms): 123 to 276 s each on 16 vCPUs (AMD EPYC, Intel Xeon)."]}